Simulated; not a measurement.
{"material": "amorphous SiZrO₄ on GaN", "family": "amorphous insulators on GaN and silicon carbide", "design": {"channel": "GaN", "host": "Zr", "guest": "Si", "share": 0.5, "nitrogen": 0}, "what": "one periodic stack of amorphous SiZrO₄ and GaN(0001), with two interfaces", "formula": "Ga120Zr19H18N120O85Si19", "method": "Quenched from the melt with the learned potential PET-MAD, and partly relaxed in r²SCAN with the channel's inner planes held. The barriers use this stack's line-up, HSE06 edges for the channel, and dielectric-dependent PBE0 edges for the vibrating glass. The channel is two mirrored halves, whose backs are capped with hydrogen and face each other across a gap.", "check_against_measurements": {"summary": "Barriers for holes were compared with 18 photoemission values from three groups, mostly of simple oxides on GaN. A change of insulator within one group's values was 0.63 eV off, against 1.03 eV for predicting no change, but among the metal oxides alone it was hardly better than predicting no change. Barriers for electrons failed the same check (1.6 eV off, no better than no change), and oxynitrides, the interface's own dipole and the other properties are unchecked.", "properties": {"barrier for holes": {"bar": "missed, with an error in a change of 0.63 eV, where 0.5 was allowed and predicting no change gives 1.03", "least_change_taken_as_resolved": "0.65 eV"}}, "failed": {"barrier for electrons": "an error in a change of 1.63 eV, against a bar of 0.50 and 1.60 for predicting no change"}}, "known_limit": "Against 12 measured cases on GaN and SiC, ten of this method's conduction edges were within about 0.8 eV, as often high as low. MgO's was about 3 eV too low, and that of an oxide of Al and Ti 1.5 eV too high. So a change in the barrier for electrons between insulators was no better than predicting none.", "caveats": ["By our own rule, a cell is partly crystallised if its cations' strongest Bragg peak is over half a perfect crystal's. Glassy ones have 0.15 to 0.4 of it, and some lie between.", "The hybrid's gaps of these glasses can miss those of real films by about 2 eV either way. Silica's is 9.9 eV against a measured 8.9 (Afanas'ev and Stesmans, 2000), and MgO's barriers on GaN are 2.3 eV for holes and 0.1 for electrons, against a measured 1.2 and 2.8 (Supardan and colleagues, 2019)."], "against_photoemission": "This very pair wasn't compared. In the check's SiO₂ on GaN, the barrier for holes is within 0.1 eV of the median of 2 series of measurements (whose values span 1.2 eV). In the check's ZrO₂ on GaN, the insulator's conduction edge over the channel's valence edge is 0.32 eV below one group's measured value, and the barrier for holes is 0.75 eV above one group's measured value. This design may miss by another amount.", "quench_ps": 13.8, "partly_crystallised": false, "strongest_bragg_peak_of_the_cations": 0.288, "barriers_ev": {"electrons": 2.052, "holes": 2.101}, "r2scan_gap_at_one_k_point_ev": 2.059, "largest_force_left_ev_angstrom": 0.065, "structure_from_learned_potential": {"lattice_angstrom": [[9.567, 5.524, 0.0], [-9.567, 5.524, 0.0], [0.0, 0.0, 46.133]], "sites_fractional": [["Ga", 0.0168, 0.5012, 0.6079], ["Ga", 0.1753, 0.8383, 0.6053], ["Ga", 0.9945, 0.9967, 0.6078], ["Ga", 0.1691, 0.3298, 0.6092], ["Ga", 0.3069, 0.6469, 0.6098], ["Ga", 0.3405, 0.1687, 0.6063], ["Ga", 0.5002, 0.5012, 0.6094], ["Ga", 0.6723, 0.8414, 0.6114], ["Ga", 0.5034, 0.9972, 0.6055], ["Ga", 0.6742, 0.3405, 0.6086], ["Ga", 0.8437, 0.6712, 0.6088], ["Ga", 0.8419, 0.1804, 0.6086], ["N", 0.1669, 0.6726, 0.5913], ["N", 0.3421, 0.0047, 0.592], ["N", 0.1677, 0.161, 0.595], ["N", 0.3329, 0.4982, 0.5945], ["N", 0.4921, 0.8217, 0.5965], ["N", 0.5061, 0.3383, 0.5939], ["N", 0.6731, 0.6715, 0.5974], ["N", 0.8321, 0.008, 0.5944], ["N", 0.668, 0.1693, 0.5951], ["N", 0.846, 0.5047, 0.5953], ["N", 0.0055, 0.8351, 0.5937], ["N", 0.0086, 0.3349, 0.5921], ["Ga", 0.167, 0.6669, 0.5506], ["Ga", 0.3344, 0.0007, 0.5507], ["Ga", 0.1664, 0.1661, 0.5523], ["Ga", 0.3327, 0.4997, 0.5524], ["Ga", 0.4981, 0.83, 0.5531], ["Ga", 0.5011, 0.3343, 0.552], ["Ga", 0.6674, 0.6676, 0.5533], ["Ga", 0.8327, 0.0014, 0.5524], ["Ga", 0.6675, 0.1677, 0.5522], ["Ga", 0.8361, 0.5011, 0.5525], ["Ga", 0.0007, 0.8333, 0.5517], ["Ga", 0.0012, 0.3335, 0.5513], ["N", 0.0, 0.5, 0.538], ["N", 0.1667, 0.8333, 0.538], ["N", 0.0, 0.0, 0.538], ["N", 0.1667, 0.3333, 0.538], ["N", 0.3333, 0.6667, 0.538], ["N", 0.3333, 0.1667, 0.538], ["N", 0.5, 0.5, 0.538], ["N", 0.6667, 0.8333, 0.538], ["N", 0.5, 0.0, 0.538], ["N", 0.6667, 0.3333, 0.538], ["N", 0.8333, 0.6667, 0.538], ["N", 0.8333, 0.1667, 0.538], ["Ga", 0.0, 0.5, 0.4956], ["Ga", 0.1667, 0.8333, 0.4956], ["Ga", 0.0, 0.0, 0.4956], ["Ga", 0.1667, 0.3333, 0.4956], ["Ga", 0.3333, 0.6667, 0.4956], ["Ga", 0.3333, 0.1667, 0.4956], ["Ga", 0.5, 0.5, 0.4956], ["Ga", 0.6667, 0.8333, 0.4956], ["Ga", 0.5, 0.0, 0.4956], ["Ga", 0.6667, 0.3333, 0.4956], ["Ga", 0.8333, 0.6667, 0.4956], ["Ga", 0.8333, 0.1667, 0.4956], ["N", 0.1667, 0.6667, 0.4817], ["N", 0.3333, 1.0, 0.4817], ["N", 0.1667, 0.1667, 0.4817], ["N", 0.3333, 0.5, 0.4817], ["N", 0.5, 0.8333, 0.4817], ["N", 0.5, 0.3333, 0.4817], ["N", 0.6667, 0.6667, 0.4817], ["N", 0.8333, 1.0, 0.4817], ["N", 0.6667, 0.1667, 0.4817], ["N", 0.8333, 0.5, 0.4817], ["N", 0.0, 0.8333, 0.4817], ["N", 1.0, 0.3333, 0.4817], ["Ga", 0.1667, 0.6667, 0.4393], ["Ga", 0.3333, 1.0, 0.4393], ["Ga", 0.1667, 0.1667, 0.4393], ["Ga", 0.3333, 0.5, 0.4393], ["Ga", 0.5, 0.8333, 0.4393], ["Ga", 0.5, 0.3333, 0.4393], ["Ga", 0.6667, 0.6667, 0.4393], ["Ga", 0.8333, 1.0, 0.4393], ["Ga", 0.6667, 0.1667, 0.4393], ["Ga", 0.8333, 0.5, 0.4393], ["Ga", 0.0, 0.8333, 0.4393], ["Ga", 1.0, 0.3333, 0.4393], ["N", 0.0, 0.5, 0.4254], ["N", 0.1667, 0.8333, 0.4254], ["N", 0.0, 0.0, 0.4254], ["N", 0.1667, 0.3333, 0.4254], ["N", 0.3333, 0.6667, 0.4254], ["N", 0.3333, 0.1667, 0.4254], ["N", 0.5, 0.5, 0.4254], ["N", 0.6667, 0.8333, 0.4254], ["N", 0.5, 0.0, 0.4254], ["N", 0.6667, 0.3333, 0.4254], ["N", 0.8333, 0.6667, 0.4254], ["N", 0.8333, 0.1667, 0.4254], ["Ga", 0.0, 0.5, 0.383], ["Ga", 0.1667, 0.8333, 0.383], ["Ga", 0.0, 0.0, 0.383], ["Ga", 0.1667, 0.3333, 0.383], ["Ga", 0.3333, 0.6667, 0.383], ["Ga", 0.3333, 0.1667, 0.383], ["Ga", 0.5, 0.5, 0.383], ["Ga", 0.6667, 0.8333, 0.383], ["Ga", 0.5, 0.0, 0.383], ["Ga", 0.6667, 0.3333, 0.383], ["Ga", 0.8333, 0.6667, 0.383], ["Ga", 0.8333, 0.1667, 0.383], ["N", 0.1667, 0.6667, 0.3691], ["N", 0.3333, 1.0, 0.3691], ["N", 0.1667, 0.1667, 0.3691], ["N", 0.3333, 0.5, 0.3691], ["N", 0.5, 0.8333, 0.3691], ["N", 0.5, 0.3333, 0.3691], ["N", 0.6667, 0.6667, 0.3691], ["N", 0.8333, 1.0, 0.3691], ["N", 0.6667, 0.1667, 0.3691], ["N", 0.8333, 0.5, 0.3691], ["N", 0.0, 0.8333, 0.3691], ["N", 1.0, 0.3333, 0.3691], ["H", 0.3333, 1.0, 0.347], ["H", 0.1667, 0.1667, 0.347], ["H", 0.3333, 0.5, 0.347], ["H", 0.5, 0.8333, 0.347], ["H", 0.6667, 0.6667, 0.347], ["H", 0.6667, 0.1667, 0.347], ["H", 0.8333, 0.5, 0.347], ["H", 0.0, 0.8333, 0.347], ["H", 1.0, 0.3333, 0.347], ["Ga", 0.996, 0.5018, 0.0001], ["Ga", 0.1647, 0.8357, 0.0032], ["Ga", 0.9936, 0.9979, 0.998], ["Ga", 0.162, 0.3258, 0.9969], ["Ga", 0.3231, 0.6552, 0.0007], ["Ga", 0.3399, 0.1824, 0.0006], ["Ga", 0.4923, 0.4963, 0.9962], ["Ga", 0.6625, 0.8289, 0.004], ["Ga", 0.4895, 0.0001, 0.9996], ["Ga", 0.6682, 0.3318, 0.0009], ["Ga", 0.8244, 0.6599, 0.999], ["Ga", 0.8287, 0.1636, 0.0035], ["N", 0.1617, 0.6665, 0.0157], ["N", 0.3297, 0.0074, 0.0141], ["N", 0.1611, 0.1605, 0.0133], ["N", 0.3254, 0.4898, 0.0135], ["N", 0.4912, 0.8309, 0.0123], ["N", 0.5091, 0.3415, 0.0149], ["N", 0.6605, 0.6616, 0.0143], ["N", 0.8307, 0.9974, 0.0155], ["N", 0.6597, 0.1607, 0.0147], ["N", 0.8319, 0.4984, 0.0147], ["N", 0.9926, 0.8308, 0.0123], ["N", 0.9986, 0.3338, 0.0121], ["Ga", 0.1658, 0.666, 0.057], ["Ga", 0.3334, 0.0019, 0.0565], ["Ga", 0.1656, 0.1657, 0.0556], ["Ga", 0.3328, 0.4976, 0.0555], ["Ga", 0.498, 0.833, 0.056], ["Ga", 0.5018, 0.3355, 0.0564], ["Ga", 0.6654, 0.6641, 0.0561], ["Ga", 0.8341, 0.9996, 0.0571], ["Ga", 0.6653, 0.1661, 0.0567], ["Ga", 0.8334, 0.5, 0.0564], ["Ga", 0.9979, 0.833, 0.0556], ["Ga", 0.0018, 0.3348, 0.0556], ["N", 0.0, 0.5, 0.0702], ["N", 0.1667, 0.8333, 0.0702], ["N", 0.0, 0.0, 0.0702], ["N", 0.1667, 0.3333, 0.0702], ["N", 0.3333, 0.6667, 0.0702], ["N", 0.3333, 0.1667, 0.0702], ["N", 0.5, 0.5, 0.0702], ["N", 0.6667, 0.8333, 0.0702], ["N", 0.5, 0.0, 0.0702], ["N", 0.6667, 0.3333, 0.0702], ["N", 0.8333, 0.6667, 0.0702], ["N", 0.8333, 0.1667, 0.0702], ["Ga", 0.0, 0.5, 0.1126], ["Ga", 0.1667, 0.8333, 0.1126], ["Ga", 0.0, 0.0, 0.1126], ["Ga", 0.1667, 0.3333, 0.1126], ["Ga", 0.3333, 0.6667, 0.1126], ["Ga", 0.3333, 0.1667, 0.1126], ["Ga", 0.5, 0.5, 0.1126], ["Ga", 0.6667, 0.8333, 0.1126], ["Ga", 0.5, 0.0, 0.1126], ["Ga", 0.6667, 0.3333, 0.1126], ["Ga", 0.8333, 0.6667, 0.1126], ["Ga", 0.8333, 0.1667, 0.1126], ["N", 0.1667, 0.6667, 0.1265], ["N", 0.3333, 1.0, 0.1265], ["N", 0.1667, 0.1667, 0.1265], ["N", 0.3333, 0.5, 0.1265], ["N", 0.5, 0.8333, 0.1265], ["N", 0.5, 0.3333, 0.1265], ["N", 0.6667, 0.6667, 0.1265], ["N", 0.8333, 1.0, 0.1265], ["N", 0.6667, 0.1667, 0.1265], ["N", 0.8333, 0.5, 0.1265], ["N", 0.0, 0.8333, 0.1265], ["N", 1.0, 0.3333, 0.1265], ["Ga", 0.1667, 0.6667, 0.1689], ["Ga", 0.3333, 1.0, 0.1689], ["Ga", 0.1667, 0.1667, 0.1689], ["Ga", 0.3333, 0.5, 0.1689], ["Ga", 0.5, 0.8333, 0.1689], ["Ga", 0.5, 0.3333, 0.1689], ["Ga", 0.6667, 0.6667, 0.1689], ["Ga", 0.8333, 1.0, 0.1689], ["Ga", 0.6667, 0.1667, 0.1689], ["Ga", 0.8333, 0.5, 0.1689], ["Ga", 0.0, 0.8333, 0.1689], ["Ga", 1.0, 0.3333, 0.1689], ["N", 0.0, 0.5, 0.1828], ["N", 0.1667, 0.8333, 0.1828], ["N", 0.0, 0.0, 0.1828], ["N", 0.1667, 0.3333, 0.1828], ["N", 0.3333, 0.6667, 0.1828], ["N", 0.3333, 0.1667, 0.1828], ["N", 0.5, 0.5, 0.1828], ["N", 0.6667, 0.8333, 0.1828], ["N", 0.5, 0.0, 0.1828], ["N", 0.6667, 0.3333, 0.1828], ["N", 0.8333, 0.6667, 0.1828], ["N", 0.8333, 0.1667, 0.1828], ["Ga", 0.0, 0.5, 0.2252], ["Ga", 0.1667, 0.8333, 0.2252], ["Ga", 0.0, 0.0, 0.2252], ["Ga", 0.1667, 0.3333, 0.2252], ["Ga", 0.3333, 0.6667, 0.2252], ["Ga", 0.3333, 0.1667, 0.2252], ["Ga", 0.5, 0.5, 0.2252], ["Ga", 0.6667, 0.8333, 0.2252], ["Ga", 0.5, 0.0, 0.2252], ["Ga", 0.6667, 0.3333, 0.2252], ["Ga", 0.8333, 0.6667, 0.2252], ["Ga", 0.8333, 0.1667, 0.2252], ["N", 0.1667, 0.6667, 0.2391], ["N", 0.3333, 1.0, 0.2391], ["N", 0.1667, 0.1667, 0.2391], ["N", 0.3333, 0.5, 0.2391], ["N", 0.5, 0.8333, 0.2391], ["N", 0.5, 0.3333, 0.2391], ["N", 0.6667, 0.6667, 0.2391], ["N", 0.8333, 1.0, 0.2391], ["N", 0.6667, 0.1667, 0.2391], ["N", 0.8333, 0.5, 0.2391], ["N", 0.0, 0.8333, 0.2391], ["N", 1.0, 0.3333, 0.2391], ["H", 0.3333, 1.0, 0.2612], ["H", 0.1667, 0.1667, 0.2612], ["H", 0.3333, 0.5, 0.2612], ["H", 0.5, 0.8333, 0.2612], ["H", 0.6667, 0.6667, 0.2612], ["H", 0.6667, 0.1667, 0.2612], ["H", 0.8333, 0.5, 0.2612], ["H", 0.0, 0.8333, 0.2612], ["H", 1.0, 0.3333, 0.2612], ["O", 0.9991, 0.2997, 0.7685], ["Zr", 0.4145, 0.0066, 0.7868], ["O", 0.716, 0.2787, 0.9065], ["Zr", 0.2214, 0.1342, 0.7699], ["O", 0.6979, 0.3134, 0.9616], ["O", 0.4597, 0.45, 0.7172], ["O", 0.73, 0.3852, 0.8548], ["O", 0.2791, 0.7647, 0.7246], ["O", 0.1999, 0.9136, 0.8823], ["O", 0.147, 0.537, 0.6392], ["Zr", 0.9215, 0.4668, 0.7356], ["O", 0.1881, 0.8218, 0.9635], ["O", 0.2992, 0.3418, 0.9122], ["O", 0.7564, 0.7531, 0.7538], ["O", 0.2507, 0.6126, 0.964], ["O", 0.6546, 0.8853, 0.6491], ["Zr", 0.3276, 0.6045, 0.8455], ["O", 0.7925, 0.2425, 0.7312], ["O", 0.2701, 0.201, 0.6947], ["O", 0.4215, 0.1574, 0.7605], ["O", 0.5513, 0.2486, 0.6934], ["Si", 0.1269, 0.3554, 0.7449], ["Zr", 0.6518, 0.1355, 0.9362], ["O", 0.4671, 0.0355, 0.9598], ["Si", 0.2633, 0.2508, 0.942], ["O", 0.8748, 0.4266, 0.7875], ["Zr", 0.3029, 0.9556, 0.9266], ["Si", 0.1554, 0.737, 0.746], ["Zr", 0.7794, 0.4826, 0.9323], ["Si", 0.8114, 0.9929, 0.948], ["O", 0.327, 0.9958, 0.6926], ["O", 0.8858, 0.6725, 0.6534], ["Si", 0.3742, 0.4717, 0.7817], ["O", 0.1621, 0.1982, 0.8657], ["Si", 0.4467, 0.8353, 0.7276], ["O", 0.0704, 0.4401, 0.8181], ["Si", 0.8148, 0.1246, 0.7131], ["O", 0.7786, 0.8321, 0.8091], ["O", 0.4598, 0.4742, 0.6474], ["O", 0.6228, 0.4695, 0.9095], ["O", 0.2243, 0.8359, 0.7751], ["O", 0.2737, 0.4789, 0.7575], ["Zr", 0.9185, 0.9185, 0.7359], ["Zr", 0.5848, 0.5728, 0.8797], ["O", 0.0145, 0.9764, 0.78], ["O", 0.1796, 0.7224, 0.9183], ["O", 0.8268, 0.1776, 0.8126], ["O", 0.1923, 0.4606, 0.8753], ["Si", 0.8349, 0.5432, 0.864], ["O", 0.8949, 0.4743, 0.6892], ["O", 0.0778, 0.4183, 0.7179], ["O", 0.4082, 0.5999, 0.8053], ["O", 0.8418, 0.8112, 0.6982], ["O", 0.9916, 0.5416, 0.9591], ["Si", 0.2065, 0.0387, 0.6992], ["Si", 0.1502, 0.6631, 0.951], ["O", 0.8695, 0.2684, 0.6439], ["Si", 0.7937, 0.5104, 0.6699], ["O", 0.4676, 0.8026, 0.9318], ["O", 0.5644, 0.1298, 0.8189], ["O", 0.2429, 0.0933, 0.9336], ["Si", 0.6678, 0.0616, 0.8211], ["Zr", 0.6462, 0.5601, 0.7312], ["O", 0.8949, 0.901, 0.6407], ["O", 0.1433, 0.9893, 0.732], ["O", 0.024, 0.924, 0.8362], ["Si", 0.9368, 0.8581, 0.8067], ["O", 0.7837, 0.6137, 0.961], ["Zr", 0.0355, 0.3535, 0.6686], ["O", 0.6772, 0.0715, 0.6924], ["Si", 0.5847, 0.9415, 0.6706], ["Si", 0.3476, 0.9978, 0.6576], ["O", 0.3466, 0.7523, 0.8774], ["Si", 0.5458, 0.7208, 0.9426], ["Zr", 0.0534, 0.6219, 0.8035], ["O", 0.5056, 0.7622, 0.7488], ["O", 0.5378, 0.7202, 0.8585], ["O", 0.3704, 0.147, 0.6454], ["O", 0.5795, 0.9257, 0.8004], ["O", 0.7096, 0.421, 0.7413], ["O", 0.9459, 0.9868, 0.9582], ["O", 0.8069, 0.0121, 0.7368], ["O", 0.495, 0.0256, 0.9034], ["O", 0.4147, 0.1759, 0.8666], ["O", 0.397, 0.4454, 0.8605], ["Zr", 0.4547, 0.3551, 0.6788], ["O", 0.6852, 0.532, 0.6896], ["O", 0.1401, 0.2164, 0.7429], ["Zr", 0.5868, 0.2039, 0.7293], ["O", 0.3865, 0.298, 0.9667], ["O", 0.6804, 0.8445, 0.9625], ["O", 0.9459, 0.7218, 0.7975], ["O", 0.2281, 0.857, 0.6433], ["O", 0.9783, 0.6107, 0.8458], ["O", 0.3026, 0.3136, 0.7934], ["Zr", 0.5502, 0.8602, 0.8893], ["Zr", 0.2147, 0.0627, 0.8506], ["O", 0.0041, 0.6923, 0.7319], ["O", 0.6912, 0.4007, 0.6462], ["O", 0.9152, 0.5778, 0.8961], ["O", 0.1029, 0.5852, 0.7621], ["O", 0.9499, 0.174, 0.6942], ["O", 0.6134, 0.7173, 0.9112], ["O", 0.2247, 0.7117, 0.8319], ["O", 0.1428, 0.2883, 0.6477], ["O", 0.8008, 0.1225, 0.9639], ["O", 0.5009, 0.9898, 0.7439], ["Si", 0.9412, 0.33, 0.7982], ["O", 0.6506, 0.0305, 0.8566], ["Zr", 0.1427, 0.7155, 0.8746], ["Zr", 0.5941, 0.1929, 0.8677], ["Zr", 0.6107, 0.7563, 0.7837], ["O", 0.7591, 0.634, 0.859], ["O", 0.2833, 0.0571, 0.809], ["O", 0.4967, 0.9981, 0.6501], ["O", 0.5386, 0.5399, 0.7725], ["Si", 0.9248, 0.8322, 0.668], ["O", 0.4855, 0.8264, 0.6941], ["Si", 0.251, 0.352, 0.8792], ["O", 0.4844, 0.5884, 0.9628], ["O", 0.7439, 0.0071, 0.9174], ["O", 0.1435, 0.2688, 0.9586], ["O", 0.0839, 0.9391, 0.677]]}, "structure_after_r2scan": {"lattice_angstrom": [[9.567, 5.524, 0.0], [-9.567, 5.524, 0.0], [0.0, 0.0, 46.133]], "sites_fractional": [["Ga", 0.0173, 0.5014, 0.6078], ["Ga", 0.1747, 0.8374, 0.605], ["Ga", 0.9936, 0.9952, 0.608], ["Ga", 0.1689, 0.329, 0.6092], ["Ga", 0.3087, 0.6477, 0.6094], ["Ga", 0.3409, 0.1675, 0.6067], ["Ga", 0.5002, 0.4997, 0.6092], ["Ga", 0.6703, 0.8385, 0.6107], ["Ga", 0.5033, 0.9964, 0.6055], ["Ga", 0.6748, 0.3404, 0.6088], ["Ga", 0.8436, 0.6706, 0.6088], ["Ga", 0.8424, 0.1804, 0.6085], ["N", 0.1678, 0.6724, 0.5912], ["N", 0.3423, 0.0039, 0.5921], ["N", 0.1677, 0.1597, 0.5953], ["N", 0.3332, 0.4976, 0.5946], ["N", 0.4924, 0.8221, 0.596], ["N", 0.5063, 0.3369, 0.5941], ["N", 0.6729, 0.6701, 0.5972], ["N", 0.8318, 0.0067, 0.5947], ["N", 0.6683, 0.1691, 0.5953], ["N", 0.8462, 0.5046, 0.5953], ["N", 0.005, 0.8346, 0.5938], ["N", 0.0091, 0.3348, 0.592], ["Ga", 0.167, 0.667, 0.5505], ["Ga", 0.3345, 0.0007, 0.5508], ["Ga", 0.1664, 0.166, 0.5525], ["Ga", 0.3327, 0.4997, 0.5524], ["Ga", 0.4979, 0.8301, 0.5529], ["Ga", 0.5011, 0.3341, 0.5521], ["Ga", 0.6674, 0.6673, 0.5532], ["Ga", 0.8327, 0.0014, 0.5524], ["Ga", 0.6674, 0.1677, 0.5523], ["Ga", 0.8361, 0.5011, 0.5526], ["Ga", 0.0005, 0.8333, 0.5517], ["Ga", 0.0014, 0.3336, 0.5513], ["N", 0.0, 0.5, 0.538], ["N", 0.1667, 0.8333, 0.538], ["N", 0.0, 0.0, 0.538], ["N", 0.1667, 0.3333, 0.538], ["N", 0.3333, 0.6667, 0.538], ["N", 0.3333, 0.1667, 0.538], ["N", 0.5, 0.5, 0.538], ["N", 0.6667, 0.8333, 0.538], ["N", 0.5, 0.0, 0.538], ["N", 0.6667, 0.3333, 0.538], ["N", 0.8333, 0.6667, 0.538], ["N", 0.8333, 0.1667, 0.538], ["Ga", 0.0, 0.5, 0.4956], ["Ga", 0.1667, 0.8333, 0.4956], ["Ga", 0.0, 0.0, 0.4956], ["Ga", 0.1667, 0.3333, 0.4956], ["Ga", 0.3333, 0.6667, 0.4956], ["Ga", 0.3333, 0.1667, 0.4956], ["Ga", 0.5, 0.5, 0.4956], ["Ga", 0.6667, 0.8333, 0.4956], ["Ga", 0.5, 0.0, 0.4956], ["Ga", 0.6667, 0.3333, 0.4956], ["Ga", 0.8333, 0.6667, 0.4956], ["Ga", 0.8333, 0.1667, 0.4956], ["N", 0.1667, 0.6667, 0.4817], ["N", 0.3333, 1.0, 0.4817], ["N", 0.1667, 0.1667, 0.4817], ["N", 0.3333, 0.5, 0.4817], ["N", 0.5, 0.8333, 0.4817], ["N", 0.5, 0.3333, 0.4817], ["N", 0.6667, 0.6667, 0.4817], ["N", 0.8333, 1.0, 0.4817], ["N", 0.6667, 0.1667, 0.4817], ["N", 0.8333, 0.5, 0.4817], ["N", 0.0, 0.8333, 0.4817], ["N", 1.0, 0.3333, 0.4817], ["Ga", 0.1667, 0.6667, 0.4393], ["Ga", 0.3333, 1.0, 0.4393], ["Ga", 0.1667, 0.1667, 0.4393], ["Ga", 0.3333, 0.5, 0.4393], ["Ga", 0.5, 0.8333, 0.4393], ["Ga", 0.5, 0.3333, 0.4393], ["Ga", 0.6667, 0.6667, 0.4393], ["Ga", 0.8333, 1.0, 0.4393], ["Ga", 0.6667, 0.1667, 0.4393], ["Ga", 0.8333, 0.5, 0.4393], ["Ga", 0.0, 0.8333, 0.4393], ["Ga", 1.0, 0.3333, 0.4393], ["N", 0.0, 0.5, 0.4254], ["N", 0.1667, 0.8333, 0.4254], ["N", 0.0, 0.0, 0.4254], ["N", 0.1667, 0.3333, 0.4254], ["N", 0.3333, 0.6667, 0.4254], ["N", 0.3333, 0.1667, 0.4254], ["N", 0.5, 0.5, 0.4254], ["N", 0.6667, 0.8333, 0.4254], ["N", 0.5, 0.0, 0.4254], ["N", 0.6667, 0.3333, 0.4254], ["N", 0.8333, 0.6667, 0.4254], ["N", 0.8333, 0.1667, 0.4254], ["Ga", 0.0, 0.5, 0.383], ["Ga", 0.1667, 0.8333, 0.383], ["Ga", 0.0, 0.0, 0.383], ["Ga", 0.1667, 0.3333, 0.383], ["Ga", 0.3333, 0.6667, 0.383], ["Ga", 0.3333, 0.1667, 0.383], ["Ga", 0.5, 0.5, 0.383], ["Ga", 0.6667, 0.8333, 0.383], ["Ga", 0.5, 0.0, 0.383], ["Ga", 0.6667, 0.3333, 0.383], ["Ga", 0.8333, 0.6667, 0.383], ["Ga", 0.8333, 0.1667, 0.383], ["N", 0.1667, 0.6667, 0.3691], ["N", 0.3333, 1.0, 0.3691], ["N", 0.1667, 0.1667, 0.3691], ["N", 0.3333, 0.5, 0.3691], ["N", 0.5, 0.8333, 0.3691], ["N", 0.5, 0.3333, 0.3691], ["N", 0.6667, 0.6667, 0.3691], ["N", 0.8333, 1.0, 0.3691], ["N", 0.6667, 0.1667, 0.3691], ["N", 0.8333, 0.5, 0.3691], ["N", 0.0, 0.8333, 0.3691], ["N", 1.0, 0.3333, 0.3691], ["H", 0.3333, 1.0, 0.347], ["H", 0.1667, 0.1667, 0.347], ["H", 0.3333, 0.5, 0.347], ["H", 0.5, 0.8333, 0.347], ["H", 0.6667, 0.6667, 0.347], ["H", 0.6667, 0.1667, 0.347], ["H", 0.8333, 0.5, 0.347], ["H", 0.0, 0.8333, 0.347], ["H", 1.0, 0.3333, 0.347], ["Ga", 0.9964, 0.503, 0.0001], ["Ga", 0.1652, 0.837, 0.0031], ["Ga", 0.9945, 0.9992, 0.9982], ["Ga", 0.1625, 0.3269, 0.9967], ["Ga", 0.3237, 0.6564, 0.0009], ["Ga", 0.3403, 0.1838, 0.0004], ["Ga", 0.4932, 0.4986, 0.9965], ["Ga", 0.6633, 0.8307, 0.0041], ["Ga", 0.4897, 0.0014, 0.9995], ["Ga", 0.6681, 0.3326, 0.0011], ["Ga", 0.825, 0.6616, 0.999], ["Ga", 0.8293, 0.165, 0.0037], ["N", 0.162, 0.6676, 0.0156], ["N", 0.3302, 0.0087, 0.014], ["N", 0.162, 0.1621, 0.0133], ["N", 0.326, 0.4909, 0.0135], ["N", 0.4919, 0.8322, 0.0124], ["N", 0.5091, 0.3428, 0.0149], ["N", 0.6614, 0.6634, 0.0144], ["N", 0.8315, 0.9988, 0.0155], ["N", 0.6601, 0.1616, 0.0147], ["N", 0.8322, 0.4996, 0.0146], ["N", 0.9934, 0.8321, 0.0124], ["N", 0.9994, 0.3352, 0.0121], ["Ga", 0.1658, 0.6662, 0.057], ["Ga", 0.3334, 0.0022, 0.0565], ["Ga", 0.1658, 0.1659, 0.0556], ["Ga", 0.3327, 0.4976, 0.0556], ["Ga", 0.498, 0.8333, 0.056], ["Ga", 0.5018, 0.3357, 0.0565], ["Ga", 0.6656, 0.6643, 0.0562], ["Ga", 0.8342, 0.9998, 0.0572], ["Ga", 0.6651, 0.1662, 0.0568], ["Ga", 0.8334, 0.5002, 0.0564], ["Ga", 0.998, 0.8332, 0.0556], ["Ga", 0.002, 0.335, 0.0557], ["N", 0.0, 0.5, 0.0702], ["N", 0.1667, 0.8333, 0.0702], ["N", 0.0, 0.0, 0.0702], ["N", 0.1667, 0.3333, 0.0702], ["N", 0.3333, 0.6667, 0.0702], ["N", 0.3333, 0.1667, 0.0702], ["N", 0.5, 0.5, 0.0702], ["N", 0.6667, 0.8333, 0.0702], ["N", 0.5, 0.0, 0.0702], ["N", 0.6667, 0.3333, 0.0702], ["N", 0.8333, 0.6667, 0.0702], ["N", 0.8333, 0.1667, 0.0702], ["Ga", 0.0, 0.5, 0.1126], ["Ga", 0.1667, 0.8333, 0.1126], ["Ga", 0.0, 0.0, 0.1126], ["Ga", 0.1667, 0.3333, 0.1126], ["Ga", 0.3333, 0.6667, 0.1126], ["Ga", 0.3333, 0.1667, 0.1126], ["Ga", 0.5, 0.5, 0.1126], ["Ga", 0.6667, 0.8333, 0.1126], ["Ga", 0.5, 0.0, 0.1126], ["Ga", 0.6667, 0.3333, 0.1126], ["Ga", 0.8333, 0.6667, 0.1126], ["Ga", 0.8333, 0.1667, 0.1126], ["N", 0.1667, 0.6667, 0.1265], ["N", 0.3333, 1.0, 0.1265], ["N", 0.1667, 0.1667, 0.1265], ["N", 0.3333, 0.5, 0.1265], ["N", 0.5, 0.8333, 0.1265], ["N", 0.5, 0.3333, 0.1265], ["N", 0.6667, 0.6667, 0.1265], ["N", 0.8333, 1.0, 0.1265], ["N", 0.6667, 0.1667, 0.1265], ["N", 0.8333, 0.5, 0.1265], ["N", 0.0, 0.8333, 0.1265], ["N", 1.0, 0.3333, 0.1265], ["Ga", 0.1667, 0.6667, 0.1689], ["Ga", 0.3333, 1.0, 0.1689], ["Ga", 0.1667, 0.1667, 0.1689], ["Ga", 0.3333, 0.5, 0.1689], ["Ga", 0.5, 0.8333, 0.1689], ["Ga", 0.5, 0.3333, 0.1689], ["Ga", 0.6667, 0.6667, 0.1689], ["Ga", 0.8333, 1.0, 0.1689], ["Ga", 0.6667, 0.1667, 0.1689], ["Ga", 0.8333, 0.5, 0.1689], ["Ga", 0.0, 0.8333, 0.1689], ["Ga", 1.0, 0.3333, 0.1689], ["N", 0.0, 0.5, 0.1828], ["N", 0.1667, 0.8333, 0.1828], ["N", 0.0, 0.0, 0.1828], ["N", 0.1667, 0.3333, 0.1828], ["N", 0.3333, 0.6667, 0.1828], ["N", 0.3333, 0.1667, 0.1828], ["N", 0.5, 0.5, 0.1828], ["N", 0.6667, 0.8333, 0.1828], ["N", 0.5, 0.0, 0.1828], ["N", 0.6667, 0.3333, 0.1828], ["N", 0.8333, 0.6667, 0.1828], ["N", 0.8333, 0.1667, 0.1828], ["Ga", 0.0, 0.5, 0.2252], ["Ga", 0.1667, 0.8333, 0.2252], ["Ga", 0.0, 0.0, 0.2252], ["Ga", 0.1667, 0.3333, 0.2252], ["Ga", 0.3333, 0.6667, 0.2252], ["Ga", 0.3333, 0.1667, 0.2252], ["Ga", 0.5, 0.5, 0.2252], ["Ga", 0.6667, 0.8333, 0.2252], ["Ga", 0.5, 0.0, 0.2252], ["Ga", 0.6667, 0.3333, 0.2252], ["Ga", 0.8333, 0.6667, 0.2252], ["Ga", 0.8333, 0.1667, 0.2252], ["N", 0.1667, 0.6667, 0.2391], ["N", 0.3333, 1.0, 0.2391], ["N", 0.1667, 0.1667, 0.2391], ["N", 0.3333, 0.5, 0.2391], ["N", 0.5, 0.8333, 0.2391], ["N", 0.5, 0.3333, 0.2391], ["N", 0.6667, 0.6667, 0.2391], ["N", 0.8333, 1.0, 0.2391], ["N", 0.6667, 0.1667, 0.2391], ["N", 0.8333, 0.5, 0.2391], ["N", 0.0, 0.8333, 0.2391], ["N", 1.0, 0.3333, 0.2391], ["H", 0.3333, 1.0, 0.2612], ["H", 0.1667, 0.1667, 0.2612], ["H", 0.3333, 0.5, 0.2612], ["H", 0.5, 0.8333, 0.2612], ["H", 0.6667, 0.6667, 0.2612], ["H", 0.6667, 0.1667, 0.2612], ["H", 0.8333, 0.5, 0.2612], ["H", 0.0, 0.8333, 0.2612], ["H", 1.0, 0.3333, 0.2612], ["O", 0.9912, 0.299, 0.7674], ["Zr", 0.4105, 0.9978, 0.7878], ["O", 0.7195, 0.2785, 0.9068], ["Zr", 0.2182, 0.1255, 0.7712], ["O", 0.6987, 0.3154, 0.9618], ["O", 0.4653, 0.4529, 0.7169], ["O", 0.7343, 0.3836, 0.8548], ["O", 0.2765, 0.7579, 0.7251], ["O", 0.2043, 0.912, 0.8823], ["O", 0.1452, 0.5366, 0.6391], ["Zr", 0.921, 0.4568, 0.7366], ["O", 0.1879, 0.823, 0.9632], ["O", 0.3012, 0.3442, 0.9122], ["O", 0.7559, 0.7524, 0.7543], ["O", 0.2556, 0.6165, 0.964], ["O", 0.6416, 0.8647, 0.6489], ["Zr", 0.3372, 0.6096, 0.8461], ["O", 0.7865, 0.2353, 0.7297], ["O", 0.2761, 0.2003, 0.6961], ["O", 0.416, 0.1485, 0.7616], ["O", 0.5534, 0.2432, 0.6939], ["Si", 0.1232, 0.3464, 0.7452], ["Zr", 0.655, 0.1381, 0.9366], ["O", 0.4682, 0.0364, 0.9597], ["Si", 0.2643, 0.2512, 0.9418], ["O", 0.8691, 0.4216, 0.7871], ["Zr", 0.3055, 0.9571, 0.9265], ["Si", 0.1528, 0.7287, 0.7467], ["Zr", 0.783, 0.4853, 0.9331], ["Si", 0.8155, 0.9966, 0.9482], ["O", 0.3255, 0.9906, 0.6929], ["O", 0.8891, 0.6724, 0.6542], ["Si", 0.3737, 0.465, 0.7821], ["O", 0.1639, 0.202, 0.8654], ["Si", 0.4445, 0.8306, 0.7285], ["O", 0.0606, 0.4308, 0.8183], ["Si", 0.8118, 0.1192, 0.7119], ["O", 0.7767, 0.8277, 0.81], ["O", 0.4635, 0.4689, 0.6473], ["O", 0.6263, 0.4678, 0.9096], ["O", 0.221, 0.8298, 0.7754], ["O", 0.272, 0.4675, 0.7575], ["Zr", 0.9183, 0.9203, 0.7367], ["Zr", 0.5883, 0.573, 0.8804], ["O", 0.0113, 0.9692, 0.7809], ["O", 0.1855, 0.7224, 0.9183], ["O", 0.8195, 0.1695, 0.8113], ["O", 0.1976, 0.4663, 0.8751], ["Si", 0.8374, 0.5411, 0.8648], ["O", 0.8985, 0.4702, 0.6893], ["O", 0.0785, 0.4121, 0.7181], ["O", 0.4054, 0.5933, 0.8053], ["O", 0.8455, 0.8108, 0.6991], ["O", 0.9947, 0.5427, 0.959], ["Si", 0.2081, 0.037, 0.7002], ["Si", 0.1534, 0.6649, 0.9511], ["O", 0.8727, 0.2678, 0.6439], ["Si", 0.7986, 0.5093, 0.6705], ["O", 0.4724, 0.8051, 0.9317], ["O", 0.5604, 0.1233, 0.82], ["O", 0.2431, 0.094, 0.9324], ["Si", 0.6637, 0.0551, 0.8219], ["Zr", 0.6503, 0.5587, 0.7319], ["O", 0.8954, 0.8992, 0.6411], ["O", 0.1425, 0.9841, 0.7326], ["O", 0.0233, 0.9223, 0.8373], ["Si", 0.9347, 0.8529, 0.808], ["O", 0.7895, 0.6208, 0.9607], ["Zr", 0.0376, 0.3548, 0.6689], ["O", 0.6792, 0.0633, 0.6901], ["Si", 0.5795, 0.9295, 0.6704], ["Si", 0.346, 0.9939, 0.6579], ["O", 0.3555, 0.7616, 0.8765], ["Si", 0.5504, 0.7234, 0.9429], ["Zr", 0.0501, 0.6146, 0.8042], ["O", 0.5023, 0.7562, 0.7497], ["O", 0.5455, 0.7227, 0.8589], ["O", 0.3742, 0.1453, 0.6457], ["O", 0.5729, 0.9176, 0.8016], ["O", 0.7091, 0.4155, 0.7417], ["O", 0.9498, 0.9904, 0.9582], ["O", 0.8013, 0.0071, 0.7359], ["O", 0.4985, 0.0286, 0.9036], ["O", 0.4163, 0.1778, 0.8666], ["O", 0.4006, 0.4472, 0.8606], ["Zr", 0.4602, 0.3539, 0.6792], ["O", 0.6899, 0.5291, 0.6904], ["O", 0.1283, 0.2023, 0.7442], ["Zr", 0.5831, 0.2023, 0.7306], ["O", 0.3874, 0.2959, 0.9662], ["O", 0.684, 0.8482, 0.9627], ["O", 0.9444, 0.717, 0.7987], ["O", 0.2229, 0.8568, 0.6433], ["O", 0.9813, 0.6103, 0.8467], ["O", 0.3034, 0.307, 0.7938], ["Zr", 0.5572, 0.8631, 0.8896], ["Zr", 0.2144, 0.0617, 0.8517], ["O", 0.0012, 0.6808, 0.7324], ["O", 0.6956, 0.4016, 0.6465], ["O", 0.9172, 0.5753, 0.8968], ["O", 0.1037, 0.5783, 0.7629], ["O", 0.9499, 0.1706, 0.6937], ["O", 0.6188, 0.7195, 0.9116], ["O", 0.2254, 0.705, 0.8317], ["O", 0.1475, 0.2929, 0.648], ["O", 0.8043, 0.1258, 0.964], ["O", 0.4982, 0.985, 0.7443], ["Si", 0.9334, 0.3236, 0.7981], ["O", 0.6546, 0.0305, 0.8573], ["Zr", 0.1471, 0.7129, 0.8749], ["Zr", 0.5954, 0.1934, 0.8682], ["Zr", 0.6091, 0.7508, 0.7843], ["O", 0.7612, 0.6316, 0.8595], ["O", 0.2802, 0.0487, 0.8101], ["O", 0.4909, 0.9865, 0.6499], ["O", 0.5381, 0.5352, 0.7727], ["Si", 0.9272, 0.8324, 0.6686], ["O", 0.483, 0.8207, 0.695], ["Si", 0.2536, 0.3551, 0.8793], ["O", 0.4885, 0.5891, 0.9625], ["O", 0.7488, 0.0098, 0.9175], ["O", 0.146, 0.2718, 0.9584], ["O", 0.0862, 0.9437, 0.6773]]}, "definitions": "The barrier for holes is the channel's valence edge less the insulator's, and that for electrons is the insulator's conduction edge less the channel's. By our own rule, the glass's valence edge passes over one filled level for every 20 anions, which in oxides usually puts it 0.2 to 0.7 eV under the highest, and with nitrogen can put it further. Its conduction edge passes over up to as many empty levels that are spread over fewer than ten atoms.", "run_times": ["r²SCAN and HSE06 on the channel's crystal (4 atoms): 11 s on 16 vCPUs (Intel Xeon).", "melt, quench and vibrations of the glass with PET-MAD, 6 runs (108 atoms): 3,154 to 3,234 s each on 4 vCPUs (AMD EPYC).", "r²SCAN relaxation of the glass in the DFT code, 6 runs (108 atoms): 109 to 678 s each on 16 vCPUs (AMD EPYC, Intel Xeon).", "levels of the glass in the DFT code, once with HSE06 and twice with dielectric-dependent PBE0, 6 runs (108 atoms): 219 to 726 s each on 16 vCPUs (AMD EPYC, Intel Xeon).", "melt and quench of the insulator on the channel with PET-MAD, 10 runs (291 atoms): 801 to 1,720 s each on 16 vCPUs (AMD EPYC, Intel Xeon).", "r²SCAN relaxation of the stack in the DFT code, 10 runs (381 atoms): 300 to 501 s each on 16 vCPUs (AMD EPYC, Intel Xeon)."]}